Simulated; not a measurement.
{"formula": "AlTe", "space_group": "R-3m", "property": "refractive index and optical absorption", "method": {"name": "r²SCAN+rVV10 by independent particles, moved to HSE06's gap, without excitons, local fields, phonons or spin–orbit coupling", "program": "dft", "known_error": "In our tests on 54 crystals with direct gaps over 1.2 eV, it missed the refractive index measured below the gap by 3% on average, while Abbe numbers were about a quarter too high, and absorption near the edge was often only half the measured."}, "notes": ["Local fields would lower the index and the absorption most for light polarised perpendicular to its layers. In our tests on four layered semiconductors, that index less the one within the layers was 0.2 to 0.6 too high, so a large birefringence may be half the real one, and a small one many times too small or of the wrong sign. If p, d or f levels of Te form a band edge, spin–orbit coupling mixes them, which can shrink the spread between polarisations.", "The onsets share the error of HSE06's gap. In our tests on 150 semiconductors to which it gave 1 to 4 eV, HSE06 missed the measured gap by 0.3 eV on average, and was up to about 1 eV too narrow in ionic ones.", "Coordinates of k are in the reciprocal axes of the conventional cell.", "The remaining notes are on the crystal's structure and ground state.", "The gap in r²SCAN+rVV10 is typically 20 to 30% too narrow, by our tests."], "caution": "Some of these results are doubtful; see the notes after them.", "structure": {"cell": {"a": 4.095, "c": 25.921}, "sites": [["Al", "6c", 0, 0, 0.0492], ["Te", "6c", 0, 0, 0.2356]], "relaxed_in": "r²SCAN+rVV10", "starting_structure": "a calculated one from the Alexandria database"}, "values": {"refractive_index_at_long_wavelengths": 2.73, "electronic_permittivity": 7.48, "refractive_index_at_589_nm": 3.03, "refractive_index_at_589_nm_by_polarisation": {"across c": 3.06, "along c": 2.95}, "birefringence_at_long_wavelengths": 0.143, "birefringence_at_589_nm": 0.112, "abbe_number": null, "onset_of_direct_absorption_at_1_per_μm_eV": 2.63, "onset_above_band_gap_eV": 1.05, "onset_of_direct_absorption_at_10_per_μm_eV": 3.15, "direct_absorption_at_589_nm_per_μm": 0, "efficiency_of_an_ideal_solar_cell_0.5_μm_thick_by_direct_absorption_percent": 7.2}, "ground_state": {"method": "r²SCAN+rVV10", "program": "dft", "energy_above_hull_meV_per_atom": 4, "magnetic_order": "none"}, "notes_on_the_results": {"notes": ["Every transition is moved up by 0.24 eV, which makes the least direct gap 2.24 eV, as in HSE06. The band gap in HSE06 is 1.58 eV, and without phonons nothing is absorbed between the two.", "The transition across r²SCAN+rVV10's least direct gap, at the zone-boundary point k = (0, 0, 1.5), is allowed: its Kane energy 2|p|²/m is 2.03 eV, as a mean over polarisations (0.00 across c and 6.1 along c).", "Direct absorption that is under 1 per μm, but can still matter in a thick piece, begins at the least direct gap of 2.24 eV.", "Some polarisation reaches 1 per μm at 2.34 eV, and at 2.66 eV all of them do, a spread of 0.32 eV. By axis, it is first reached at 2.66 eV across c and 2.34 eV along c.", "Up to 9 eV, the mean ε₂, smoothed by 0.1 eV, has a peak of 21 at 4.5 eV.", "The mean index rises by 0.3043 from 656 to 486 nm, for an Abbe number of 6.7, which doesn't count, since the crystal absorbs at or near those wavelengths.", "Sunlight (AM1.5G) offers 26.3 mA/cm² above the band gap of 1.58 eV, of which a film 500 nm thick on a mirror, with no reflection at its front, absorbs 6.3 by direct transitions. With only the radiative loss of a perfect absorber with that gap, a film's efficiency would be 7.2%. With so indirect a gap a real film also absorbs with a phonon's help, as silicon does, and could be far more efficient.", "Spin–orbit coupling, which is left out, narrows the least direct gap by 0.07 eV, and may move the onsets by as much.", "The remaining notes are on the crystal's structure and ground state.", "The crystal's relaxation began in space group C2/m with 4 atoms in the primitive cell, and ended within 0.03 Å of the higher symmetry of space group R-3m."]}, "run_times": {"this_property": ["HSE06 single point with band energies (4 atoms, 144 k-points, bands at 4 k-points): 18 s on 16 vCPUs (Intel Xeon).", "r²SCAN+rVV10 single point with independent-particle optics (4 atoms, 144 k-points, 42 bands, k·p interpolation between the k-points): 45 s on 4 vCPUs (Intel Xeon).", "r²SCAN+rVV10 single point with independent-particle optics (4 atoms, 144 k-points, 1 k-point for the optics, 9 empty bands): 17 s on 4 vCPUs (Intel Xeon).", "Together these used 8.9 vCPU-minutes."]}}